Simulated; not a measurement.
{"material": "Ag on 3C-SiC(001)", "family": "contacts to silicon carbide", "design": {"semiconductor": "3C-SiC", "face": "(001)", "contact": "Ag"}, "name": "Ag on 3C-SiC(001)", "semiconductor": "3C-SiC", "semiconductor_face": "(001)", "contact": "Ag", "contact_structure": "fcc", "contact_space_group": "Fm-3m", "spin": "none, so any magnetic order is left out", "terminating_element": null, "segregated_element": null, "method": "Periodic cells of alternating semiconductor and contact, each with two interfaces and its own orientation of the contact, which takes the strain. The learned potential PET-MAD chose each cell's endings and arrangement. Our DFT code then relaxed all but the semiconductor's middle in r²SCAN (PAW, 480 eV). A barrier joins r²SCAN's Fermi level to the bulk's HSE06 band edges through the electrostatic potential in that middle, with spin–orbit coupling in the valence edge. It and the interface energy are means of the cell's two interfaces. The interface energy is against the bulk semiconductor and the strained contact, whose strain energy is the learned potential's, at the chemical potentials given, which are in the middle of any range that is left free, and against the pure element for any added atoms. That with no reservoir has each cell at the potentials that favour it least, of those that the two crystals allow. A relaxation has settled once its forces are under 0.12 eV/Å and the next step promises under 0.03 eV, or once they are under 0.35 eV/Å and two steps have gained under 0.03 eV.", "check_against_measurements": {"summary": "This method failed its comparison with measurements on such contacts. Against 8 published barriers of cleanly laid or reacted contacts on bare 6H-SiC, it was 0.39 eV off (root mean square), and 0.18 eV too high on average. Seven more, on oxygen-covered 3C-SiC, were 0.71 eV too low. Over all 15, the difference between two contacts was 0.51 eV off, which is worse than the 0.41 eV of predicting none, and had the right sign in only 12 of 23 pairs that differ by 0.2 eV or more. Most compounds, and interface energies, are unchecked. The calculated gaps are 0.11 to 0.14 eV under the measured ones in Hara's thesis (Kyoto University). So these values are this method's, and aren't known to be a real contact's.", "properties": {}}, "notes": ["every interface is clean and at 0 K; the search lets the outer 3 to 4 Å of each crystal mix, which for a reactive metal can take up most or all of the contact, as that may be only 11 Å thick", "the search is short and can miss the lowest arrangement, and the barriers have no image lowering or band bending", "the k-mesh is shifted to leave out the zone's centre, so states at a band's very edge aren't sampled; a negative barrier means that the Fermi level lies in the band, and its size is rough", "VASP supplied the band edges' small steps from the k-mesh to the true extrema, and the spin–orbit shift"], "electron_barrier_eV": 0.5, "hole_barrier_eV": 1.73, "hse06_band_gap_eV": 2.22, "interface_energy_J_per_m2": 1.8, "interface_energy_with_no_reservoir_J_per_m2": 2.1, "values_are": "means over the cells", "cells_without_a_result": 0, "barrier_standard_error_eV": 0.19, "barrier_standard_error_is": "from the 0.27 eV by which such a contact's cells usually scatter", "chemical_potentials_against_the_elements_eV": {"Si": -0.36, "C": -0.36, "Ag": 0.0}, "cells": [{"contact_face": "(100)", "contact_strains_percent": [6.0, 6.0], "area_angstrom2": 37.9, "formula": "C36Ag28Si40", "electron_barrier_eV": 0.35, "hole_barrier_eV": 1.87, "interface_energy_J_per_m2": 1.47, "k_mesh": [4, 4, 1], "largest_force_eV_per_angstrom": 0.025, "relaxation_settled": true, "thickest_mixed_layer_angstrom": 0.0, "contact_atoms": 28, "contact_atoms_over_3.6_angstrom_from_the_semiconductors": 20, "structure_from_the_learned_potential": {"lattice_angstrom": [[6.157, 0.0, 0.0], [0.0, 6.157, 0.0], [-0.001, -0.019, 34.851]], "species": ["Ag", "Ag", "Ag", "Ag", "Ag", "Ag", "Ag", "Ag", "Si", "Si", "Si", "Si", "C", "C", "C", "C", "Si", "Si", "Si", "Si", "C", "C", "C", "C", "Si", "Si", "Si", "Si", "C", "C", "C", "C", "Si", "Si", "Si", "Si", "C", "C", "C", "C", "Si", "Si", "Si", "Si", "C", "C", "C", "C", "Si", "Si", "Si", "Si", "C", "C", "C", "C", "Si", "Si", "Si", "Si", "C", "C", "C", "C", "Si", "Si", "Si", "Si", "C", "C", "C", "C", "Si", "Si", "Si", "Si", "C", "C", "C", "C", "Si", "Si", "Si", "Si", "Ag", "Ag", "Ag", "Ag", "Ag", "Ag", "Ag", "Ag", "Ag", "Ag", "Ag", "Ag", "Ag", "Ag", "Ag", "Ag", "Ag", "Ag", "Ag", "Ag"], "cartesian_positions_angstrom": [[4.622, 3.085, -14.22], [1.543, 6.164, -14.22], [1.543, 3.085, -14.22], [4.622, 6.164, -14.22], [3.081, 4.626, -12.315], [3.081, 1.547, -12.315], [0.003, 1.547, -12.315], [0.003, 4.626, -12.314], [4.618, 1.544, -10.35], [4.618, 4.623, -10.35], [1.54, 1.544, -10.35], [1.54, 4.623, -10.35], [4.617, 0.005, -9.263], [1.539, 6.162, -9.262], [4.617, 3.083, -9.263], [1.539, 3.083, -9.263], [-0.0, 0.004, -8.172], [3.078, 0.004, -8.172], [3.078, 3.083, -8.172], [6.157, 3.083, -8.173], [-0.001, 1.543, -7.086], [3.078, 1.543, -7.085], [-0.001, 4.621, -7.086], [3.077, 4.621, -7.085], [4.618, 1.541, -5.99], [1.539, 1.541, -5.99], [1.538, 4.62, -5.989], [4.617, 4.62, -5.99], [1.539, 0.002, -4.902], [1.539, 3.08, -4.902], [4.617, 0.002, -4.902], [4.617, 3.08, -4.903], [3.079, 3.079, -3.81], [3.079, 0.0, -3.81], [6.157, 3.079, -3.81], [6.157, 0.0, -3.81], [3.079, 4.618, -2.721], [3.079, 1.539, -2.721], [6.157, 4.618, -2.721], [6.157, 1.539, -2.721], [4.618, 1.539, -1.633], [4.618, 4.618, -1.633], [1.539, 1.539, -1.633], [1.539, 4.618, -1.633], [4.618, 3.079, -0.544], [4.618, 0.0, -0.544], [1.539, 3.079, -0.544], [1.539, 0.0, -0.544], [0.0, 0.0, 0.544], [0.0, 3.079, 0.544], [3.079, 0.0, 0.544], [3.079, 3.079, 0.544], [0.0, 1.539, 1.633], [0.0, 4.618, 1.633], [3.079, 1.539, 1.633], [3.079, 4.618, 1.633], [1.539, 4.618, 2.721], [1.539, 1.539, 2.721], [4.618, 4.618, 2.721], [4.618, 1.539, 2.721], [1.539, 0.0, 3.81], [1.539, 3.079, 3.81], [4.618, 0.0, 3.81], [4.618, 3.079, 3.81], [3.079, 3.076, 4.898], [3.079, -0.003, 4.898], [6.157, 3.077, 4.898], [6.157, -0.002, 4.898], [3.078, 1.537, 5.992], [-0.0, 1.537, 5.993], [3.079, 4.615, 5.993], [0.0, 4.616, 5.993], [4.618, 1.535, 7.08], [4.618, 4.614, 7.08], [1.54, 1.535, 7.08], [1.54, 4.614, 7.08], [4.618, 3.074, 8.17], [1.539, -0.004, 8.17], [4.618, -0.004, 8.17], [1.539, 3.074, 8.169], [6.158, 3.072, 9.256], [3.08, -0.005, 9.256], [3.079, 3.072, 9.256], [6.158, 6.152, 9.256], [3.081, 4.608, 11.22], [6.159, 4.608, 11.22], [3.081, 1.53, 11.22], [6.159, 1.53, 11.221], [1.541, 6.148, 13.128], [4.62, 3.07, 13.128], [4.62, 6.148, 13.128], [1.541, 3.07, 13.128], [3.081, 4.607, 14.998], [3.081, 1.529, 14.998], [6.16, 4.607, 14.998], [6.16, 1.529, 14.998], [1.542, 3.067, 16.878], [1.542, 6.146, 16.878], [4.62, 3.067, 16.878], [4.62, 6.146, 16.878], [6.16, 1.527, 18.76], [6.16, 4.606, 18.76], [3.082, 1.527, 18.76], [3.082, 4.606, 18.76]]}, "structure_relaxed_in_r2scan": {"lattice_angstrom": [[6.157, 0.0, 0.0], [0.0, 6.157, 0.0], [0.0, -0.014, 34.874]], "species": ["Ag", "Ag", "Ag", "Ag", "Ag", "Ag", "Ag", "Ag", "Si", "Si", "Si", "Si", "C", "C", "C", "C", "Si", "Si", "Si", "Si", "C", "C", "C", "C", "Si", "Si", "Si", "Si", "C", "C", "C", "C", "Si", "Si", "Si", "Si", "C", "C", "C", "C", "Si", "Si", "Si", "Si", "C", "C", "C", "C", "Si", "Si", "Si", "Si", "C", "C", "C", "C", "Si", "Si", "Si", "Si", "C", "C", "C", "C", "Si", "Si", "Si", "Si", "C", "C", "C", "C", "Si", "Si", "Si", "Si", "C", "C", "C", "C", "Si", "Si", "Si", "Si", "Ag", "Ag", "Ag", "Ag", "Ag", "Ag", "Ag", "Ag", "Ag", "Ag", "Ag", "Ag", "Ag", "Ag", "Ag", "Ag", "Ag", "Ag", "Ag", "Ag"], "cartesian_positions_angstrom": [[4.619, 3.082, -14.241], [1.54, 6.161, -14.241], [1.54, 3.082, -14.241], [4.619, 6.161, -14.241], [3.079, 4.621, -12.326], [3.079, 1.543, -12.326], [0.001, 1.543, -12.326], [0.001, 4.621, -12.326], [4.618, 1.54, -10.344], [4.618, 4.619, -10.344], [1.54, 1.54, -10.344], [1.54, 4.619, -10.344], [4.618, 0.001, -9.267], [1.54, 6.158, -9.267], [4.618, 3.08, -9.267], [1.54, 3.08, -9.266], [0.0, 0.001, -8.179], [3.079, 0.001, -8.179], [3.079, 3.079, -8.179], [6.157, 3.08, -8.179], [0.001, 1.54, -7.085], [3.079, 1.54, -7.085], [0.001, 4.618, -7.085], [3.079, 4.618, -7.084], [4.618, 1.54, -5.992], [1.54, 1.54, -5.992], [1.54, 4.618, -5.992], [4.619, 4.618, -5.992], [1.539, 0.0, -4.901], [1.539, 3.079, -4.901], [4.618, 0.0, -4.901], [4.618, 3.079, -4.901], [3.079, 3.079, -3.81], [3.079, 0.0, -3.81], [6.157, 3.079, -3.81], [6.157, 0.0, -3.81], [3.079, 4.618, -2.721], [3.079, 1.539, -2.721], [6.157, 4.618, -2.721], [6.157, 1.539, -2.721], [4.618, 1.539, -1.633], [4.618, 4.618, -1.633], [1.539, 1.539, -1.633], [1.539, 4.618, -1.633], [4.618, 3.079, -0.544], [4.618, 0.0, -0.544], [1.539, 3.079, -0.544], [1.539, 0.0, -0.544], [0.0, 0.0, 0.544], [0.0, 3.079, 0.544], [3.079, 0.0, 0.544], [3.079, 3.079, 0.544], [0.0, 1.539, 1.633], [0.0, 4.618, 1.633], [3.079, 1.539, 1.633], [3.079, 4.618, 1.633], [1.539, 4.618, 2.721], [1.539, 1.539, 2.721], [4.618, 4.618, 2.721], [4.618, 1.539, 2.721], [1.539, 0.0, 3.81], [1.539, 3.079, 3.81], [4.618, 0.0, 3.81], [4.618, 3.079, 3.81], [3.079, 3.078, 4.901], [3.079, -0.001, 4.901], [6.157, 3.078, 4.901], [6.157, -0.001, 4.901], [3.079, 1.538, 5.993], [0.0, 1.538, 5.993], [3.079, 4.617, 5.993], [0.0, 4.617, 5.993], [4.618, 1.537, 7.087], [4.618, 4.616, 7.087], [1.54, 1.537, 7.087], [1.54, 4.616, 7.087], [4.618, 3.076, 8.174], [1.539, -0.002, 8.175], [4.618, -0.002, 8.175], [1.539, 3.076, 8.175], [6.157, 3.075, 9.252], [3.079, -0.003, 9.252], [3.079, 3.075, 9.252], [6.157, 6.154, 9.252], [3.08, 4.613, 11.232], [6.158, 4.613, 11.232], [3.08, 1.535, 11.233], [6.158, 1.535, 11.233], [1.541, 6.15, 13.145], [4.619, 3.072, 13.145], [4.619, 6.15, 13.145], [1.541, 3.072, 13.145], [3.08, 4.61, 15.02], [3.08, 1.531, 15.02], [6.159, 4.61, 15.02], [6.159, 1.531, 15.02], [1.541, 3.069, 16.887], [1.541, 6.148, 16.887], [4.62, 3.069, 16.887], [4.62, 6.148, 16.887], [6.159, 1.529, 18.756], [6.159, 4.608, 18.756], [3.08, 1.529, 18.756], [3.08, 4.608, 18.756]]}}, {"contact_face": "(100)", "contact_strains_percent": [-0.0, -0.0], "area_angstrom2": 75.8, "formula": "C80Ag63Si88", "electron_barrier_eV": 0.64, "hole_barrier_eV": 1.58, "interface_energy_J_per_m2": 2.12, "rough_electron_barriers_at_the_semiconductors_upper_and_lower_faces_from_the_field_in_its_middle_eV": [0.56, 0.72], "k_mesh": [4, 4, 1], "largest_force_eV_per_angstrom": 0.112, "relaxation_settled": true, "thickest_mixed_layer_angstrom": 0.0, "contact_atoms": 63, "contact_atoms_over_3.6_angstrom_from_the_semiconductors": 45, "structure_from_the_learned_potential": {"lattice_angstrom": [[6.157, 6.157, 0.0], [-6.157, 6.157, 0.0], [-3.889, 0.276, 38.669]], "species": ["Ag", "Ag", "Ag", "Ag", "Ag", "Ag", "Ag", "Ag", "Ag", "Ag", "Ag", "Ag", "Ag", "Ag", "Ag", "Ag", "Ag", "Ag", "Si", "Si", "Si", "Si", "Si", "Si", "Si", "Si", "C", "C", "C", "C", "C", "C", "C", "C", "Si", "Si", "Si", "Si", "Si", "Si", "Si", "Si", "C", "C", "C", "C", "C", "C", "C", "C", "Si", "Si", "Si", "Si", "Si", "Si", "Si", "Si", "C", "C", "C", "C", "C", "C", "C", "C", "Si", "Si", "Si", "Si", "Si", "Si", "Si", "Si", "C", "C", "C", "C", "C", "C", "C", "C", "Si", "Si", "Si", "Si", "Si", "Si", "Si", "Si", "C", "C", "C", "C", "C", "C", "C", "C", "Si", "Si", "Si", "Si", "Si", "Si", "Si", "Si", "C", "C", "C", "C", "C", "C", "C", "C", "Si", "Si", "Si", "Si", "Si", "Si", "Si", "Si", "C", "C", "C", "C", "C", "C", "C", "C", "Si", "Si", "Si", "Si", "Si", "Si", "Si", "Si", "C", "C", "C", "C", "C", "C", "C", "C", "Si", "Si", "Si", "Si", "Si", "Si", "Si", "Si", "C", "C", "C", "C", "C", "C", "C", "C", "Si", "Si", "Si", "Si", "Si", "Si", "Si", "Si", "C", "C", "C", "C", "C", "C", "C", "C", "Si", "Si", "Si", "Si", "Si", "Si", "Si", "Si", "Ag", "Ag", "Ag", "Ag", "Ag", "Ag", "Ag", "Ag", "Ag", "Ag", "Ag", "Ag", "Ag", "Ag", "Ag", "Ag", "Ag", "Ag", "Ag", "Ag", "Ag", "Ag", "Ag", "Ag", "Ag", "Ag", "Ag", "Ag", "Ag", "Ag", "Ag", "Ag", "Ag", "Ag", "Ag", "Ag", "Ag", "Ag", "Ag", "Ag", "Ag", "Ag", "Ag", "Ag", "Ag"], "cartesian_positions_angstrom": [[-1.545, 9.229, -17.046], [2.63, 5.148, -16.871], [0.435, 7.151, -16.867], [-3.525, 7.151, -16.87], [0.438, 11.306, -16.872], [2.507, 9.228, -16.843], [0.56, 3.069, -16.844], [4.612, 7.249, -16.836], [-1.544, 5.048, -16.837], [2.875, 3.072, -14.907], [0.19, 9.236, -14.908], [0.585, 5.05, -14.843], [2.483, 7.243, -14.846], [0.584, 1.083, -14.846], [-3.669, 5.053, -14.842], [-1.545, 3.07, -14.467], [4.611, 5.378, -14.407], [-1.54, 6.922, -14.41], [2.855, 9.242, -12.529], [0.22, 3.086, -12.529], [0.247, 6.161, -12.523], [-3.326, 6.16, -12.524], [2.826, 6.166, -12.522], [-5.909, 6.167, -12.522], [0.387, 9.243, -12.482], [2.688, 3.085, -12.48], [0.022, 7.707, -11.452], [-3.103, 7.706, -11.452], [0.022, 10.778, -11.452], [3.054, 4.621, -11.452], [-0.001, 4.63, -11.434], [-0.0, 1.54, -11.436], [3.078, 7.697, -11.434], [-3.08, 4.631, -11.434], [-1.54, 7.706, -10.397], [-1.54, 10.778, -10.397], [-1.54, 4.627, -10.373], [4.618, 7.699, -10.375], [1.526, 1.542, -10.324], [1.526, 4.628, -10.324], [-4.606, 4.627, -10.324], [1.551, 7.7, -10.325], [-1.54, 9.242, -9.292], [-1.541, 6.173, -9.284], [4.616, 6.153, -9.284], [-1.54, 3.084, -9.276], [1.537, 3.085, -9.246], [1.541, 9.242, -9.245], [1.538, 6.164, -9.242], [-4.619, 6.163, -9.242], [-3.072, 9.24, -8.174], [-0.008, 9.24, -8.174], [-0.01, 6.164, -8.17], [-3.071, 6.164, -8.17], [3.086, 6.158, -8.17], [6.148, 6.159, -8.17], [-0.009, 3.083, -8.168], [-3.07, 3.083, -8.168], [3.084, 4.62, -7.082], [-0.006, 4.624, -7.081], [-3.074, 7.703, -7.082], [-0.006, 7.702, -7.082], [-3.074, 4.624, -7.081], [-0.006, 1.542, -7.081], [3.083, 7.699, -7.08], [-0.006, 10.777, -7.082], [1.539, 4.62, -5.993], [-4.618, 7.699, -5.993], [-4.618, 4.62, -5.993], [1.539, 7.698, -5.993], [-1.54, 7.7, -5.986], [-1.539, 1.541, -5.986], [-1.539, 10.776, -5.986], [-1.539, 4.621, -5.986], [-1.54, 3.081, -4.899], [-1.54, 6.16, -4.899], [-4.618, 6.159, -4.903], [1.538, 3.081, -4.903], [1.539, 6.159, -4.903], [1.539, 9.238, -4.903], [-1.54, 9.238, -4.898], [4.618, 6.158, -4.899], [0.0, 0.0, -3.81], [0.0, 3.079, -3.81], [-3.079, 3.079, -3.81], [-3.079, 6.157, -3.81], [3.079, 3.079, -3.81], [3.079, 6.157, -3.81], [0.0, 6.157, -3.81], [0.0, 9.236, -3.81], [0.0, 1.539, -2.721], [0.0, 4.618, -2.721], [-3.079, 4.618, -2.721], [-3.079, 7.696, -2.721], [3.079, 4.618, -2.721], [3.079, 7.696, -2.721], [0.0, 7.696, -2.721], [0.0, 10.775, -2.721], [1.539, 10.775, -1.633], [1.539, 1.539, -1.633], [4.618, 7.696, -1.633], [-1.539, 4.618, -1.633], [-1.539, 7.696, -1.633], [4.618, 4.618, -1.633], [1.539, 4.618, -1.633], [1.539, 7.696, -1.633], [-4.618, 6.157, -0.544], [1.539, 3.079, -0.544], [-1.539, 3.079, -0.544], [-1.539, 6.157, -0.544], [-1.539, 9.236, -0.544], [4.618, 6.157, -0.544], [1.539, 6.157, -0.544], [1.539, 9.236, -0.544], [-3.079, 3.079, 0.544], [-3.079, 6.157, 0.544], [0.0, 0.0, 0.544], [0.0, 3.079, 0.544], [0.0, 6.157, 0.544], [0.0, 9.236, 0.544], [3.079, 3.079, 0.544], [3.079, 6.157, 0.544], [-3.079, 4.618, 1.633], [-3.079, 7.696, 1.633], [0.0, 1.539, 1.633], [0.0, 4.618, 1.633], [0.0, 7.696, 1.633], [0.0, 10.775, 1.633], [3.079, 4.618, 1.633], [3.079, 7.696, 1.633], [4.618, 7.696, 2.721], [-1.539, 4.618, 2.721], [-4.618, 4.618, 2.721], [1.539, 1.539, 2.721], [1.539, 4.618, 2.721], [1.539, 7.696, 2.721], [-1.539, 7.696, 2.721], [4.618, 4.618, 2.721], [-1.539, 3.079, 3.81], [-1.539, 6.157, 3.81], [-4.618, 6.157, 3.81], [1.539, 3.079, 3.81], [1.539, 6.157, 3.81], [1.539, 9.236, 3.81], [-1.539, 9.236, 3.81], [4.618, 6.157, 3.81], [-0.001, -0.007, 4.899], [0.0, 3.084, 4.897], [-3.078, 3.084, 4.896], [-3.079, 6.149, 4.9], [3.078, 3.082, 4.899], [3.078, 6.15, 4.899], [0.003, 6.149, 4.901], [0.002, 9.24, 4.899], [3.079, 7.697, 5.974], [-0.008, 1.541, 5.976], [-3.082, 7.695, 5.978], [0.01, 7.696, 5.98], [-3.077, 4.612, 6.007], [0.004, 4.613, 6.01], [-0.001, 10.772, 6.009], [3.078, 4.616, 6.012], [-1.535, 7.69, 7.054], [1.528, 1.536, 7.057], [-1.547, 1.546, 7.058], [1.553, 7.7, 7.068], [-1.536, 4.612, 7.107], [1.54, 10.769, 7.108], [-1.539, 10.769, 7.109], [1.54, 4.613, 7.116], [-1.534, 6.153, 8.155], [-4.63, 6.155, 8.161], [-1.538, 9.228, 8.171], [4.609, 6.168, 8.171], [1.53, 3.068, 8.183], [1.552, 6.16, 8.183], [-1.547, 3.066, 8.185], [1.553, 9.231, 8.19], [-3.074, 6.451, 9.204], [-3.073, 8.882, 9.207], [-0.004, 8.905, 9.218], [-0.009, 6.459, 9.227], [0.001, 0.274, 9.227], [3.08, 6.399, 9.244], [0.001, 2.789, 9.255], [3.08, 9.073, 9.305], [4.785, 5.365, 11.258], [-3.364, 5.221, 11.325], [0.73, 5.373, 11.392], [-1.244, 3.401, 11.436], [2.803, 7.542, 11.434], [0.696, 1.272, 11.49], [-1.343, 7.41, 11.494], [0.612, 9.561, 11.523], [2.791, 3.396, 11.537], [-3.4, 7.403, 13.506], [2.777, 5.443, 13.512], [-3.386, 3.354, 13.519], [-5.45, 5.405, 13.527], [0.738, 7.45, 13.53], [0.746, 3.346, 13.55], [-1.342, 1.3, 13.555], [-1.331, 5.388, 13.556], [-1.361, 9.509, 13.58], [-1.326, 3.35, 15.601], [0.723, 1.289, 15.603], [-3.389, 5.389, 15.598], [2.772, 7.464, 15.606], [4.818, 5.405, 15.602], [0.718, 9.508, 15.587], [0.731, 5.403, 15.6], [2.767, 3.346, 15.596], [-1.336, 7.444, 15.59], [-1.334, 1.291, 17.666], [-5.438, 5.382, 17.659], [-3.384, 3.349, 17.666], [2.778, 5.408, 17.667], [-1.335, 9.501, 17.658], [0.719, 7.47, 17.655], [0.725, 3.347, 17.665], [-3.379, 7.443, 17.661], [-1.333, 5.408, 17.662], [4.821, 5.386, 19.747], [0.72, 9.504, 19.739], [2.782, 7.466, 19.749], [2.785, 3.346, 19.708], [-1.337, 7.465, 19.748], [0.723, 5.451, 19.694], [0.724, 1.244, 19.695], [-3.375, 5.387, 19.75], [-1.337, 3.349, 19.706]]}, "structure_relaxed_in_r2scan": {"lattice_angstrom": [[6.157, 6.157, 0.0], [-6.157, 6.157, 0.0], [-3.927, 0.337, 38.625]], "species": ["Ag", "Ag", "Ag", "Ag", "Ag", "Ag", "Ag", "Ag", "Ag", "Ag", "Ag", "Ag", "Ag", "Ag", "Ag", "Ag", "Ag", "Ag", "Si", "Si", "Si", "Si", "Si", "Si", "Si", "Si", "C", "C", "C", "C", "C", "C", "C", "C", "Si", "Si", "Si", "Si", "Si", "Si", "Si", "Si", "C", "C", "C", "C", "C", "C", "C", "C", "Si", "Si", "Si", "Si", "Si", "Si", "Si", "Si", "C", "C", "C", "C", "C", "C", "C", "C", "Si", "Si", "Si", "Si", "Si", "Si", "Si", "Si", "C", "C", "C", "C", "C", "C", "C", "C", "Si", "Si", "Si", "Si", "Si", "Si", "Si", "Si", "C", "C", "C", "C", "C", "C", "C", "C", "Si", "Si", "Si", "Si", "Si", "Si", "Si", "Si", "C", "C", "C", "C", "C", "C", "C", "C", "Si", "Si", "Si", "Si", "Si", "Si", "Si", "Si", "C", "C", "C", "C", "C", "C", "C", "C", "Si", "Si", "Si", "Si", "Si", "Si", "Si", "Si", "C", "C", "C", "C", "C", "C", "C", "C", "Si", "Si", "Si", "Si", "Si", "Si", "Si", "Si", "C", "C", "C", "C", "C", "C", "C", "C", "Si", "Si", "Si", "Si", "Si", "Si", "Si", "Si", "C", "C", "C", "C", "C", "C", "C", "C", "Si", "Si", "Si", "Si", "Si", "Si", "Si", "Si", "Ag", "Ag", "Ag", "Ag", "Ag", "Ag", "Ag", "Ag", "Ag", "Ag", "Ag", "Ag", "Ag", "Ag", "Ag", "Ag", "Ag", "Ag", "Ag", "Ag", "Ag", "Ag", "Ag", "Ag", "Ag", "Ag", "Ag", "Ag", "Ag", "Ag", "Ag", "Ag", "Ag", "Ag", "Ag", "Ag", "Ag", "Ag", "Ag", "Ag", "Ag", "Ag", "Ag", "Ag", "Ag"], "cartesian_positions_angstrom": [[-1.518, 9.206, -17.129], [2.692, 5.15, -16.838], [0.416, 7.095, -16.833], [-3.454, 7.099, -16.825], [0.425, 11.31, -16.837], [2.511, 9.202, -16.835], [0.61, 3.046, -16.818], [4.64, 7.267, -16.788], [-1.517, 4.976, -16.808], [3.096, 3.062, -14.903], [0.037, 9.215, -14.911], [0.695, 4.975, -14.8], [2.407, 7.282, -14.819], [0.709, 1.11, -14.812], [-3.732, 4.956, -14.809], [-1.526, 3.056, -14.425], [4.625, 5.592, -14.413], [-1.534, 6.673, -14.43], [2.872, 9.247, -12.503], [0.206, 3.088, -12.499], [0.174, 6.149, -12.516], [-3.259, 6.153, -12.52], [2.903, 6.164, -12.519], [-5.981, 6.166, -12.515], [0.365, 9.244, -12.507], [2.705, 3.085, -12.509], [0.024, 7.704, -11.453], [-3.11, 7.704, -11.451], [0.029, 10.775, -11.441], [3.045, 4.618, -11.443], [-0.007, 4.632, -11.409], [-0.007, 1.535, -11.419], [3.08, 7.692, -11.422], [-3.079, 4.633, -11.41], [-1.543, 7.708, -10.396], [-1.542, 10.77, -10.393], [-1.543, 4.628, -10.351], [4.615, 7.695, -10.357], [1.528, 1.538, -10.321], [1.527, 4.626, -10.315], [-4.61, 4.626, -10.313], [1.547, 7.696, -10.323], [-1.541, 9.238, -9.287], [-1.542, 6.175, -9.274], [4.615, 6.148, -9.276], [-1.542, 3.081, -9.263], [1.535, 3.08, -9.243], [1.539, 9.237, -9.243], [1.537, 6.162, -9.237], [-4.62, 6.162, -9.236], [-3.072, 9.238, -8.173], [-0.01, 9.237, -8.173], [-0.011, 6.166, -8.167], [-3.071, 6.166, -8.166], [3.086, 6.156, -8.168], [6.145, 6.156, -8.167], [-0.01, 3.08, -8.164], [-3.073, 3.08, -8.164], [3.081, 4.617, -7.079], [-0.006, 4.622, -7.079], [-3.076, 7.702, -7.078], [-0.006, 7.702, -7.078], [-3.075, 4.622, -7.078], [-0.006, 1.539, -7.078], [3.082, 7.696, -7.078], [-0.006, 10.774, -7.079], [1.538, 4.619, -5.992], [-4.619, 7.698, -5.992], [-4.619, 4.619, -5.992], [1.538, 7.698, -5.992], [-1.541, 7.7, -5.986], [-1.54, 1.54, -5.986], [-1.541, 10.775, -5.987], [-1.54, 4.62, -5.986], [-1.54, 3.08, -4.897], [-1.54, 6.159, -4.897], [-4.618, 6.158, -4.901], [1.538, 3.08, -4.901], [1.539, 6.158, -4.901], [1.539, 9.237, -4.9], [-1.54, 9.237, -4.896], [4.618, 6.157, -4.897], [0.0, 0.0, -3.81], [0.0, 3.079, -3.81], [-3.079, 3.079, -3.81], [-3.079, 6.157, -3.81], [3.079, 3.079, -3.81], [3.079, 6.157, -3.81], [0.0, 6.157, -3.81], [0.0, 9.236, -3.81], [0.0, 1.539, -2.721], [0.0, 4.618, -2.721], [-3.079, 4.618, -2.721], [-3.079, 7.696, -2.721], [3.079, 4.618, -2.721], [3.079, 7.696, -2.721], [0.0, 7.696, -2.721], [0.0, 10.775, -2.721], [1.539, 10.775, -1.633], [1.539, 1.539, -1.633], [4.618, 7.696, -1.633], [-1.539, 4.618, -1.633], [-1.539, 7.696, -1.633], [4.618, 4.618, -1.633], [1.539, 4.618, -1.633], [1.539, 7.696, -1.633], [-4.618, 6.157, -0.544], [1.539, 3.079, -0.544], [-1.539, 3.079, -0.544], [-1.539, 6.157, -0.544], [-1.539, 9.236, -0.544], [4.618, 6.157, -0.544], [1.539, 6.157, -0.544], [1.539, 9.236, -0.544], [-3.079, 3.079, 0.544], [-3.079, 6.157, 0.544], [0.0, 0.0, 0.544], [0.0, 3.079, 0.544], [0.0, 6.157, 0.544], [0.0, 9.236, 0.544], [3.079, 3.079, 0.544], [3.079, 6.157, 0.544], [-3.079, 4.618, 1.633], [-3.079, 7.696, 1.633], [0.0, 1.539, 1.633], [0.0, 4.618, 1.633], [0.0, 7.696, 1.633], [0.0, 10.775, 1.633], [3.079, 4.618, 1.633], [3.079, 7.696, 1.633], [4.618, 7.696, 2.721], [-1.539, 4.618, 2.721], [-4.618, 4.618, 2.721], [1.539, 1.539, 2.721], [1.539, 4.618, 2.721], [1.539, 7.696, 2.721], [-1.539, 7.696, 2.721], [4.618, 4.618, 2.721], [-1.539, 3.079, 3.81], [-1.539, 6.157, 3.81], [-4.618, 6.157, 3.81], [1.539, 3.079, 3.81], [1.539, 6.157, 3.81], [1.539, 9.236, 3.81], [-1.539, 9.236, 3.81], [4.618, 6.157, 3.81], [-0.003, -0.008, 4.898], [-0.001, 3.082, 4.896], [-3.08, 3.084, 4.894], [-3.079, 6.148, 4.899], [3.078, 3.082, 4.899], [3.078, 6.147, 4.897], [0.004, 6.149, 4.901], [0.003, 9.238, 4.9], [3.078, 7.694, 5.966], [-0.015, 1.538, 5.975], [-3.082, 7.693, 5.976], [0.015, 7.693, 5.985], [-3.079, 4.611, 6.001], [0.003, 4.611, 6.004], [-0.003, 10.772, 6.003], [3.077, 4.615, 6.006], [-1.533, 7.69, 7.048], [1.522, 1.534, 7.047], [-1.559, 1.544, 7.053], [1.565, 7.694, 7.067], [-1.537, 4.608, 7.097], [1.536, 10.767, 7.098], [-1.54, 10.767, 7.102], [1.538, 4.606, 7.107], [-1.532, 6.148, 8.141], [-4.634, 6.155, 8.149], [-1.539, 9.223, 8.158], [4.602, 6.171, 8.166], [1.526, 3.059, 8.165], [1.565, 6.15, 8.183], [-1.561, 3.062, 8.181], [1.559, 9.227, 8.178], [-3.074, 6.415, 9.19], [-3.077, 8.922, 9.207], [-0.004, 8.918, 9.218], [-0.008, 6.448, 9.218], [-0.002, 0.253, 9.234], [3.089, 6.264, 9.276], [-0.004, 2.809, 9.251], [3.072, 9.198, 9.316], [4.853, 5.476, 11.352], [-3.289, 5.134, 11.278], [0.658, 5.432, 11.42], [-1.154, 3.35, 11.481], [2.826, 7.605, 11.35], [0.76, 1.275, 11.484], [-1.38, 7.445, 11.483], [0.587, 9.587, 11.52], [2.807, 3.528, 11.509], [-3.383, 7.439, 13.485], [2.776, 5.514, 13.5], [-3.374, 3.349, 13.501], [-5.417, 5.423, 13.525], [0.72, 7.485, 13.503], [0.776, 3.376, 13.558], [-1.313, 1.32, 13.549], [-1.341, 5.415, 13.544], [-1.368, 9.544, 13.565], [-1.322, 3.373, 15.585], [0.742, 1.308, 15.593], [-3.384, 5.412, 15.584], [2.768, 7.489, 15.596], [4.821, 5.433, 15.578], [0.724, 9.528, 15.562], [0.731, 5.439, 15.576], [2.769, 3.379, 15.594], [-1.339, 7.474, 15.577], [-1.327, 1.308, 17.641], [-5.443, 5.398, 17.649], [-3.39, 3.382, 17.644], [2.772, 5.435, 17.654], [-1.327, 9.537, 17.64], [0.709, 7.5, 17.638], [0.717, 3.38, 17.652], [-3.38, 7.458, 17.648], [-1.33, 5.43, 17.648], [4.801, 5.417, 19.744], [0.716, 9.526, 19.72], [2.783, 7.503, 19.734], [2.795, 3.37, 19.674], [-1.353, 7.499, 19.74], [0.715, 5.507, 19.673], [0.716, 1.255, 19.667], [-3.37, 5.41, 19.741], [-1.366, 3.368, 19.681]]}}], "notes_on_the_results": {"notes": ["the search could add or remove atoms at the chemical potentials given, as if from a reservoir, and the interface energy includes what that gained; had the two crystals been their only source, with pure elements left over, the same cells would give 2.10 J/m², or less if those elements reacted in turn"]}, "run_times": ["structure search with the learned potential PET-MAD, 5 runs (104 to 231 atoms): 484 to 1,070 s each on 16 vCPUs (AMD EPYC).", "r²SCAN relaxation in our DFT code, 2 runs (104 to 231 atoms): 45 to 392 s each on 16 vCPUs (AMD EPYC).", "r²SCAN single point in our DFT code (104 atoms): 168 s on 16 vCPUs (Intel Xeon).", "r²SCAN single point in our DFT code (231 atoms): 529 s on 16 vCPUs (AMD EPYC)."]}